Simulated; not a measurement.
{"formula": "AmB4O7", "space_group": "Pmn2_1", "property": "refractive index and optical absorption", "method": {"name": "r²SCAN by independent particles, moved to HSE06's gap, without excitons, local fields, phonons or spin–orbit coupling", "program": "dft", "known_error": "We have no test on magnets, and in our tests on 54 other crystals with direct gaps over 1.2 eV, it missed the refractive index measured below the gap by 3% on average."}, "notes": ["In a magnet one shift for all transitions is crude, and those within an ion's own shell, which colour many such crystals, are missing. With Am, spin–orbit coupling could lower the edge by anything from almost nothing to about 1.2 eV, and no value from this spectrum is corrected for that. If p, d or f levels of Am form a band edge, spin–orbit coupling mixes them, which can brighten a weak or forbidden transition, though not one that parity forbids. r²SCAN misplaces the f levels of Am, so the transitions from or to them are unreliable.", "Spin–orbit coupling, which is left out, splits a partly filled f shell, and may change the gap and this spectrum markedly.", "The onsets share the error of HSE06's gap. We have no test on such magnets, and in our tests on four magnetic dioxides of actinides HSE06 missed the measured gap by 0.3 eV on average.", "The remaining notes are on the crystal's structure and ground state.", "Nearly all the compounds of Am from which the hull is built are copies of like elements' compounds, so a missing competing phase is likelier than usual.", "A partly filled 5f shell has several states in r²SCAN, and a calculation can end in one that is up to 0.1 eV per atom above the lowest, with another gap and another ranking of the magnetic orders. In our tests against measurement, r²SCAN bound trivalent americium too weakly, by about 0.8 eV for each Am atom, and tetravalent by 0.4. So it can make americium divalent where it really isn't.", "The ground state's moments on americium are the spins alone, without the orbital moments that spin–orbit coupling brings. In trivalent americium, the usual kind, the orbital moment cancels the spin, so americium may really have no moment.", "r²SCAN puts the filled 5f levels of americium too high and the empty ones too low, so the real gap may be much wider than r²SCAN's, as it was by 1.5 to 2 eV in our tests of three dioxides.", "With spin–orbit coupling a gap in r²SCAN is usually too narrow, so it needn't be nearer the real one than the gap without.", "r²SCAN can choose the wrong magnetic order, or give one to a crystal that really has none."], "caution": "The crystal's structure or ground state is in some doubt; see the notes after the results.", "values": {"refractive_index_at_long_wavelengths": 1.84, "electronic_permittivity": 3.4, "refractive_index_at_589_nm": 1.87, "refractive_index_at_589_nm_by_polarisation": {"along a": 1.87, "along b": 1.87, "along c": 1.88}, "birefringence_at_long_wavelengths": 0.007, "birefringence_at_589_nm": 0.008, "abbe_number": 37, "onset_of_direct_absorption_at_1_per_μm_eV": 3.9, "onset_above_band_gap_eV": 0.15, "onset_of_direct_absorption_at_10_per_μm_eV": 4.42, "direct_absorption_at_589_nm_per_μm": 0, "efficiency_of_an_ideal_solar_cell_0.5_μm_thick_by_direct_absorption_percent": 0.1}, "structure": {"cell": {"a": 10.775, "b": 4.449, "c": 4.248}, "sites": [["Am", "2a", 0, 0.2102, 0], ["B", "4b", 0.1218, 0.6741, 0.4736], ["B", "4b", 0.2487, 0.8224, 0.9988], ["O", "2a", 0, 0.769, 0.5799], ["O", "4b", 0.136, 0.728, 0.139], ["O", "4b", 0.1429, 0.359, 0.5447], ["O", "4b", 0.2212, 0.8697, 0.6428]], "relaxed_in": "r²SCAN", "starting_structure": "a guess, made by putting other elements into another crystal's structure, with its cell estimated from like compounds, by learned potentials and a fit to DFT's volumes"}, "ground_state": {"method": "r²SCAN", "program": "dft", "energy_above_hull_meV_per_atom": 0, "magnetic_order": "ferromagnetic", "kind_of_order_is_decided_in_this_method": false}, "notes_on_the_results": {"notes": ["Every transition is moved up by 1.52 eV, which makes the least direct gap 3.75 eV, as in HSE06. That is also its band gap.", "The transition across r²SCAN's least direct gap, at Γ, is forbidden or nearly so: its Kane energy 2|p|²/m is under 0.01 eV. No transition at that point up to 3.0 eV higher has a mean Kane energy of 1 eV.", "The polarisations' onsets lie close together: their spread, from where one reaches 1 per μm to where all do, is 0.01 eV.", "Up to 11 eV, the mean ε₂, smoothed by 0.1 eV, has peaks of 1.4 at 4.8 eV and 1.7 at 5.5 eV.", "The remaining notes are on the crystal's structure and ground state.", "The magnetic order is undecided, since the lowest states are too close to rank with confidence.", "The gap depends on the order: in r²SCAN and on the same k-points, another state, with opposed spins and no net moment, has a gap that is 0.35 eV wider."]}, "run_times": {"this_property": ["HSE06 single point with band energies (24 atoms, 36 k-points, bands at 4 k-points, spin-polarised): 1.8 min on 16 vCPUs (AMD EPYC).", "PBEsol+U single point (24 atoms, 18 k-points, spin-polarised): 37 s on 4 vCPUs (Intel Xeon).", "HSE06 single point (24 atoms, 36 k-points, spin-polarised): 1.7 min on 16 vCPUs (Intel Xeon).", "r²SCAN single point with independent-particle optics, 2 runs (24 atoms, 216 k-points, spin-polarised): 99 s (1 k-point for the optics, 55 empty bands) and 10 min (78 empty bands, k·p interpolation between the k-points) on 16 vCPUs (Intel Xeon).", "Together these used 4.2 vCPU-hours."]}}